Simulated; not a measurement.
{"formula": "ZrCuZnSn", "space_group": "Pmmm", "property": "Mössbauer parameters", "of": {"nucleus": "119Sn"}, "method": {"name": "r²SCAN", "program": "dft", "known_error": "In our tests its isomer shifts missed 27 measured ones by 0.12 mm/s on average, and its splittings were typically a quarter off, and too large for tin(II)."}, "notes": ["The parameters are for atoms at rest. Velocities are for the γ ray of 23.87 keV. The splitting has the sign of eQVzz, for the excited level's tabulated quadrupole moment Q of −132 mb (Stone, IAEA, INDC(NDS)-0833, 2021).", "The isomer shift is against CaSnO₃ or SnO₂, from the density at the nucleus by a straight line that is fitted to the measured shifts of 27 sites. How well it ranks similar crystals hasn't been tested.", "Spin–orbit coupling is left out, which can move the gradients at and beside Sn. In our tests it moved some heavy elements' by next to nothing, and Bi's in Bi₂Se₃ by over half."], "structure": {"cell": {"a": 4.098, "b": 4.124, "c": 4.15}, "sites": [["Zr", "1a", 0, 0, 0], ["Cu", "1g", 0, 0.5, 0.5], ["Zn", "1f", 0.5, 0.5, 0], ["Sn", "1d", 0.5, 0, 0.5]], "relaxed_in": "r²SCAN", "starting_structure": "a calculated one from the Alexandria database"}, "values": {"sites": {"Sn": {"isomer_shift_mm_per_s": 1.77, "quadrupole_splitting_mm_per_s": -1.69, "Vzz_1e21_V_per_m2": 20.3, "asymmetry": 0.18, "Vzz_axis": "along b"}}}, "ground_state": {"method": "r²SCAN", "program": "dft", "energy_above_hull_meV_per_atom": 62, "magnetic_order": "none"}, "notes_on_the_results": {"notes": ["By Löwdin's projections, Sn's valence shell holds 1.45 s and 3.27 p electrons, of which the p orbital along the axis of Vzz holds 1.01 electrons, and the two across it 1.13 each on average. These counts move charge from anions to cations, so they compare only between sites with like neighbours, and to about 0.03 electron. In our tests an imbalance of under 0.2 electron followed the gradient poorly. In a few test crystals an s electron was worth about +3.6 mm/s of shift, and a p electron −0.4."]}, "run_times": {"this_property": ["r²SCAN single point with electric field gradients, 2 runs (4 atoms): 12 s (5,488 k-points) and 26 s (13,718 k-points) on 16 vCPUs (AMD EPYC).", "r²SCAN single point (4 atoms, 2,816 k-points): 33 s on 4 vCPUs (AMD EPYC).", "Together these used 12 vCPU-minutes."]}}